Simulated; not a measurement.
{"what": "The passage of one Ir atom through monolayer 1H-MoS₂ with a 21.8° tilt boundary of pentagons and heptagons, with S–S bonds.", "series": ["Metals through monolayer 1H-MoS₂ with a 21.8° tilt boundary of pentagons and heptagons, with S–S bonds (the metal changes)", "Ir through openings in monolayer 1H-MoS₂ (the opening changes)"], "method": "Plane-wave PAW DFT in our DFT code, with a smooth cutoff about 570 eV, Gaussian smearing of 0.01 eV, a dipole correction and a search for lower electronic states at each minimum and top. Structures, and every value that names no other method, are from r²SCAN+rVV10 on Γ alone, at its own lattice constant. The values of HSE06+rVV10, rev-vdW-DF2, RPBE are single points at those structures, and not their own minima or saddles. HSE06's rVV10 has our DFT code's own fitted damping. RPBE has no dispersion. Each value under energies includes the change that r²SCAN+rVV10 gave on a Γ-centred 3×3 k-mesh. The periodic cell is neutral, with one guest, and the sheet free-standing, with no substrate, metal film or field. Energies are static, with no zero-point or thermal terms, and with collinear spin and no spin–orbit coupling.", "search": "The learned potential PET-MAD-S 1.6 proposed the structures: it dropped the atom on up to ten spots of each face (or of one, where they're alike) and put it at 16 random places in the sheet, all within 2.6 Å of the defect's middle, and relaxed 4 ways through, of which 2 had their minima relaxed in DFT. The minima and tops given here were then relaxed in r²SCAN+rVV10, with every atom free and the cell fixed, the tops by a climbing elastic band. The atom was also dropped into the widest channel in r²SCAN+rVV10 itself. The path is the lowest over all those hops, which may be joined through copies by symmetry. Hops that looked far lower than the highest weren't climbed. No path was tried on which the atom stays behind in place of one of the sheet's, so a lower route may exist.", "lab_check": "The barriers are unchecked, as we found no measured one for a metal's passage through a known opening. Against related measurements, mostly on supported sheets or bulk crystals, r²SCAN+rVV10 missed two of our marks. Taking a top under the free atom's energy plus 0.3 eV as passable, it gave 4 of 5 reported outcomes (3 of them inferred with DFT's help), but not the only one that was blocked, Au at bilayer silica. For K on graphene it gave a binding 46% (0.46 eV) stronger, and a height just over 7% lower, than those on graphite, against marks of 25% and 7%. It met our marks on 6 bond lengths in graphene's holes (1.2% off on average; 4 are EXAFS fits of N-doped carbon powders) and on adatoms' sites and magnetism (5 of 6 right, but not Co's site).", "known_errors": "The search can miss a lower path or minimum. A second one, with other random starts and twice the effort, moved 5 of 58 random cases' barriers by over 0.1 eV: one down by 0.4 eV (53%), and four up by 8 to 14%. Another learned potential led DFT to a barrier over 0.1 eV lower in 2 of 27 (by 4 to 5%), and to such a deeper minimum in 1 of 28 (by 7% of its binding). Cells about twice as large moved 10 barriers by 0.05 eV on average (1.5% of their mean, but 45% of the smallest), and their binding energies by up to 7%, though the cases that depend most on the k-mesh weren't among them. In 4 cases VASP, on the same structures, differed by up to 0.02 eV in the barrier (at most 8%) and up to 0.13 eV in the binding energy (29% of that one).", "definitions": "A minimum counts if the guest has pulled none of the sheet's atoms from its place and lies within 3.4 Å of the defect's axis, or else only where no other was found. A landing is the lowest such one that an atom dropped from that side relaxed into, which can lie within the sheet, or at which the proposed paths stopped at over 2.1 Å from the middle on that side, if the way from there has the same top. A barrier is the path's top over that landing, so it leaves out the energy to get away again afterwards. The binding energy is the free atom's and the empty sheet's, less that of the deepest minimum that counts, which needn't lie on the path. A height is over the sheet's middle plane, as that lies about the atom. The solid metal is fcc Ir.", "doubts": ["Some of these results are doubtful; see the notes after them."], "empty_sheet": {"cell": "Mo40S80", "unstrained_lattice_constant_A": 3.172, "faces_are_alike": true, "widest_straight_channel_radius_to_the_nuclei_A": 2.02, "cell_moment_muB": {"r²SCAN+rVV10": 0.0, "HSE06+rVV10": 0.0, "rev-vdW-DF2": 0.0, "RPBE": 0.0}, "highest_filled_and_lowest_empty_level_from_the_upper_vacuum_eV": {"r²SCAN+rVV10": [-5.43, -5.31], "HSE06+rVV10": [-5.77, -5.17]}, "about": "The cell holds two opposed boundaries, 10.5 Å apart, and its sides were relaxed before the guest came. The second has the other element's like bonds, and the levels can be its."}, "free_atom_moment_muB": {"r²SCAN+rVV10": 3.0, "HSE06+rVV10": 3.0, "rev-vdW-DF2": 3.0, "RPBE": 3.0}, "outcome": "A trap lies on the path, out of which the atom has to climb about 2.0 eV in r²SCAN+rVV10, more than the barrier from above. In r²SCAN+rVV10 the cell's moment is 1 μB at the upper landing and 3 at the top, so the barrier assumes that the spin changes freely on the way. In r²SCAN+rVV10 the opening holds the atom 4.6 eV more tightly than the perfect sheet does, so getting away costs more than passing.", "energies": {"barrier_from_above_eV": {"r²SCAN+rVV10": 0.81, "HSE06+rVV10": 0.73, "rev-vdW-DF2": 0.68, "RPBE": 0.78}, "binding_energy_eV": {"r²SCAN+rVV10": 7.83, "HSE06+rVV10": 8.19, "rev-vdW-DF2": 7.92, "RPBE": 6.42}, "top_over_the_free_atom_eV": {"r²SCAN+rVV10": -5.77, "HSE06+rVV10": -5.9, "rev-vdW-DF2": -6.01, "RPBE": -4.59}, "top_over_the_deepest_minimum_eV": {"r²SCAN+rVV10": 2.05, "HSE06+rVV10": 2.29, "rev-vdW-DF2": 1.91, "RPBE": 1.83}, "deepest_minimum_over_the_solid_metal_eV": {"r²SCAN+rVV10": -0.24}, "top_over_the_solid_metal_eV": {"r²SCAN+rVV10": 1.81}, "deepest_minimum_over_an_adatom_on_the_perfect_sheet_eV": {"r²SCAN+rVV10": -4.63, "HSE06+rVV10": -5.16, "rev-vdW-DF2": -4.47, "RPBE": -3.97}, "top_over_an_adatom_on_the_perfect_sheet_eV": {"r²SCAN+rVV10": -2.57, "HSE06+rVV10": -2.87, "rev-vdW-DF2": -2.56, "RPBE": -2.14}}, "agreement": {"barrier_from_above": "The 4 functionals span 0.13 eV (16% of r²SCAN+rVV10's value), and agree on the sign.", "binding_energy": "The 4 functionals span 1.77 eV (23% of r²SCAN+rVV10's value), and agree on the sign.", "top_over_the_free_atom": "The 4 functionals span 1.42 eV (25% of r²SCAN+rVV10's value), and agree on the sign."}, "landing_from_above": {"height_A": 1.24, "nearest_neighbours_A": {"S": [2.25, 2.25, 2.39, 2.39], "Mo": [2.68, 2.74, 2.74]}, "guest_hirshfeld_moment_muB": 0.24, "guest_bader_charge_e": 0.09, "sheet_bonds_opened": ["S–S from 2.07 to 2.83 Å"], "largest_move_of_a_sheet_atom_A": 0.45, "cell_moment_muB": {"r²SCAN+rVV10": 1.0, "HSE06+rVV10": 1.0, "rev-vdW-DF2": 0.9, "RPBE": 1.0}, "highest_filled_and_lowest_empty_level_from_the_upper_vacuum_eV": {"r²SCAN+rVV10": [-5.5, -5.44], "HSE06+rVV10": [-5.8, -5.42]}}, "deepest_minimum": {"height_A": 0.0, "nearest_neighbours_A": {"S": [2.28, 2.28, 2.28, 2.28], "Mo": [2.69, 2.69, 2.84, 2.84, 3.05]}, "guest_hirshfeld_moment_muB": 0.0, "guest_bader_charge_e": 0.01, "sheet_bonds_opened": ["S–S from 2.07 to 2.93 Å", "S–S from 2.07 to 2.93 Å"], "largest_move_of_a_sheet_atom_A": 0.44, "cell_moment_muB": {"r²SCAN+rVV10": 1.0, "HSE06+rVV10": 1.0, "rev-vdW-DF2": 1.0, "RPBE": 0.26}, "highest_filled_and_lowest_empty_level_from_the_upper_vacuum_eV": {"r²SCAN+rVV10": [-5.62, -5.54], "HSE06+rVV10": [-6.0, -5.48]}}, "top_of_the_path": {"height_A": 0.59, "nearest_neighbours_A": {"S": [2.26, 2.28, 2.37, 2.39], "Mo": [2.65, 2.71, 2.73]}, "guest_hirshfeld_moment_muB": 0.12, "guest_bader_charge_e": 0.13, "sheet_bonds_opened": ["S–S from 2.07 to 3.07 Å", "S–S from 2.07 to 2.62 Å"], "largest_move_of_a_sheet_atom_A": 0.61, "cell_moment_muB": {"r²SCAN+rVV10": 3.0, "HSE06+rVV10": 3.0, "rev-vdW-DF2": 3.0, "RPBE": 3.0}, "about_the_moments": "On the finer k-mesh r²SCAN+rVV10 gives the cell 1.0 μB, so these moments, and the splitting of any levels, come partly from the coarser one.", "highest_filled_and_lowest_empty_level_from_the_upper_vacuum_eV": {"r²SCAN+rVV10": [-5.5, -5.42], "HSE06+rVV10": [-5.81, -5.38]}, "energy_of_bending_the_sheet_alone_eV": 2.72}, "path": {"about": "From above to below, in r²SCAN+rVV10, without the finer mesh. Energies count from the landing from above, and the images' include the smearing's entropy.", "steps": [{"minimum_eV": 0.0, "height_A": 1.24, "nearest_neighbours_A": {"S": [2.25, 2.25, 2.39, 2.39], "Mo": [2.68, 2.74, 2.74]}}, {"hop": "climbed", "top_eV": 0.82, "images_height_A": [1.24, 0.79, 0.59, 0.1, 0.0], "images_eV": [0.0, 0.46, 0.82, -0.96, -1.23], "images_cell_moment_muB": [1.0, 3.0, 1.0, 1.0, 1.0]}, {"minimum_eV": -1.23, "height_A": 0.0, "nearest_neighbours_A": {"S": [2.28, 2.28, 2.28, 2.28], "Mo": [2.69, 2.69, 2.84, 2.84, 3.05]}}, {"hop": "a copy of another by symmetry", "top_eV": 0.82, "images_height_A": [-0.0, -0.1, -0.59, -0.79, -1.24], "images_eV": [-1.23, -0.96, 0.82, 0.46, 0.0], "images_cell_moment_muB": [1.0, 1.0, 1.0, 3.0, 1.0]}, {"minimum_eV": 0.0, "height_A": -1.24, "nearest_neighbours_A": {"S": [2.25, 2.25, 2.39, 2.39], "Mo": [2.68, 2.74, 2.74]}}], "crosses_this_far_from_the_axis_A": 1.2}, "structures": {"about": "Cartesian positions in Å, from r²SCAN+rVV10, of the guest and of 24 of the sheet's atoms about its way.", "cell": [[16.932, 0.0, 0.0], [0.0, 20.971, 0.0], [0.0, 0.0, 17.0]], "empty": ["Mo -0.55 2.23 0.00", "S -1.19 3.98 1.54", "S -1.19 3.98 -1.54", "S -1.87 1.04 1.67", "S -1.87 1.04 -1.67", "S 1.22 1.80 1.53", "S 1.22 1.80 -1.53", "Mo 2.41 3.28 0.00", "Mo -0.55 -2.23 0.00", "S 1.22 -1.80 1.53", "S 1.22 -1.80 -1.53", "S -1.87 -1.04 1.67", "S -1.87 -1.04 -1.67", "S -1.19 -3.98 1.54", "S -1.19 -3.98 -1.54", "S -4.79 0.00 1.56", "S -4.79 0.00 -1.56", "Mo 2.41 -3.28 0.00", "Mo -3.67 1.41 0.00", "Mo 1.90 0.00 0.00", "S 3.68 0.00 1.56", "S 3.68 0.00 -1.56", "Mo -3.67 -1.41 0.00", "S -4.27 -3.06 -1.59"], "landing_from_above": ["Ir -0.26 0.00 1.42", "Mo -0.61 2.42 0.19", "S -1.20 4.23 1.61", "S -1.20 4.00 -1.52", "S -1.95 1.42 1.89", "S -1.83 1.05 -1.47", "S 1.25 1.83 1.74", "S 1.20 1.75 -1.33", "Mo 2.41 3.30 0.06", "Mo -0.61 -2.42 0.19", "S 1.25 -1.83 1.74", "S 1.20 -1.75 -1.33", "S -1.95 -1.42 1.89", "S -1.83 -1.05 -1.47", "S -1.20 -4.23 1.61", "S -1.20 -4.00 -1.52", "S -4.75 0.00 1.68", "S -4.73 0.00 -1.47", "Mo 2.41 -3.30 0.06", "Mo -3.67 1.43 0.12", "Mo 2.11 0.00 0.16", "S 3.83 0.00 1.71", "S 3.73 0.00 -1.53", "Mo -3.67 -1.43 0.12", "S -4.26 -3.03 -1.54"], "deepest_minimum": ["Ir -1.18 0.00 0.00", "Mo -0.57 2.63 0.01", "S -1.19 4.32 1.58", "S -1.19 4.32 -1.55", "S -1.79 1.46 1.65", "S -1.79 1.47 -1.63", "S 1.23 1.89 1.51", "S 1.23 1.90 -1.49", "Mo 2.43 3.37 0.01", "Mo -0.57 -2.63 -0.01", "S 1.23 -1.90 1.49", "S 1.23 -1.89 -1.50", "S -1.79 -1.47 1.64", "S -1.79 -1.46 -1.64", "S -1.19 -4.32 1.55", "S -1.19 -4.31 -1.58", "S -4.59 -0.01 1.56", "S -4.58 0.01 -1.55", "Mo 2.43 -3.37 -0.01", "Mo -3.56 1.55 0.01", "Mo 1.87 0.00 0.00", "S 3.63 -0.01 1.57", "S 3.63 0.01 -1.57", "Mo -3.56 -1.55 0.00", "S -4.28 -3.15 -1.59"], "top_of_the_path": ["Ir -0.63 -0.07 0.74", "Mo -0.52 2.58 0.24", "S -1.15 4.35 1.69", "S -1.15 4.14 -1.45", "S -1.76 1.47 1.99", "S -1.58 1.02 -1.14", "S 1.38 1.97 1.63", "S 1.24 1.95 -1.38", "Mo 2.50 3.41 0.06", "Mo -0.71 -2.61 -0.03", "S 1.00 -1.61 1.57", "S 1.13 -1.76 -1.45", "S -1.98 -1.58 1.76", "S -1.95 -1.51 -1.71", "S -1.26 -4.33 1.51", "S -1.28 -4.27 -1.64", "S -4.65 -0.05 1.68", "S -4.58 0.04 -1.45", "Mo 2.32 -3.29 -0.03", "Mo -3.50 1.44 0.20", "Mo 2.01 0.11 0.06", "S 3.73 0.04 1.63", "S 3.69 0.07 -1.58", "Mo -3.65 -1.54 0.06", "S -4.35 -3.12 -1.58"]}, "notes_on_the_results": {"doubts": ["The highest band stopped early, with forces of up to 0.04 eV/Å, though its top had settled."]}, "run_times": ["relaxation with r²SCAN+rVV10 in our DFT code (3 atoms): 6 s on 8 vCPUs (AMD EPYC).", "starting structures, relaxed by the learned potential PET-MAD-S 1.6 (120 atoms): 83 s on 4 vCPUs (AMD EPYC).", "relaxation with r²SCAN+rVV10 in our DFT code (120 atoms): 51 s on 16 vCPUs (AMD EPYC).", "r²SCAN+rVV10 relaxations in our DFT code, with searches for lower electronic states, 7 runs (120 to 121 atoms): 254 to 2,794 s each on 16 vCPUs (AMD EPYC).", "a search for resting places and paths, by the learned potential PET-MAD-S 1.6 (121 atoms): 1,374 s on 8 vCPUs (AMD EPYC).", "r²SCAN+rVV10 climbing elastic band in our DFT code, with a search for lower electronic states at its top, 2 runs (121 atoms): 5,333 to 10,576 s each on 16 vCPUs (Intel Xeon).", "single points in our DFT code, with searches for lower electronic states, by r²SCAN+rVV10, rev-vdW-DF2, RPBE, 4 runs (120 to 121 atoms): 1,055 to 3,322 s each on 32 vCPUs (AMD EPYC, Intel Xeon).", "HSE06+rVV10 single point in our DFT code, started from r²SCAN+rVV10's, with searches for lower electronic states, 5 runs (1 to 121 atoms): 32 to 175 s each on one H200.", "single points in our DFT code, with searches for lower electronic states, by r²SCAN+rVV10 (120 atoms): 2,335 s on 16 vCPUs (AMD EPYC).", "single points in our DFT code, with searches for lower electronic states, by r²SCAN+rVV10, rev-vdW-DF2, RPBE (1 atoms): 139 s on 16 vCPUs (AMD EPYC).", "r²SCAN+rVV10 relaxation of the solid metal in our DFT code (1 atoms): 9 s on 8 vCPUs (AMD EPYC)."]}